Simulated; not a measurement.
{"formula": "Mn2BrCl3", "space_group": "C2/m", "property": "magnetic ordering temperature, exchange couplings and magnons", "method": {"name": "r²SCAN+U+rVV10 (U = 1.7 eV on Mn) fit to collinear orders' energies, with a classical Monte Carlo", "program": "The DFT code and UppASD 6.0.2", "known_error": "On oxides and fluorides with a U it was mostly too low, and came within a quarter of the measured ordering temperature for 7 of 9 in our first test but only 1 of 11 in a second, where it gave 0.1 to 2 times the measured one, and it was far too high for a ferromagnetic iodide."}, "notes": ["These values belong to the calculated collinear order, which may well not be the real one, and another order would have others.", "The couplings are from the energies of collinear orders, with the relaxed crystal held. 25 runs were made, in cells of up to 24 atoms. The k-meshes have 18 to 36 points.", "The Curie–Weiss temperature is much rougher than an ordering temperature, and can have the wrong sign where couplings compete.", "A coupling's neighbours are the number of such pairs that an atom of its first site has, on average.", "With the same couplings, quantum spins S would have mean-field and Curie–Weiss temperatures (S + 1)/S times as large as these classical ones.", "With a U the couplings and magnons may still be too strong. Classical spins order too low, which can hide that in the temperature.", "An element's sites are numbered as they come in the structure.", "The remaining notes are on the crystal's structure and ground state.", "In our tests on five chlorides and bromides, the gap in r²SCAN with a U was up to 1.5 eV too narrow.", "r²SCAN+U+rVV10 can choose the wrong magnetic order, or give one to a crystal that really has none."], "caution": "Some of these results are doubtful; see the notes after them.", "values": {"neel_temperature_K": null, "mean_field_temperature_K": null, "curie_weiss_temperature_K": 10.0, "model_keeps_the_order": null, "magnon_bandwidth_meV": null, "mean_spins_with_what_they_induce_μB": {"Mn1": 5.0, "Mn2": 5.0}, "chief_couplings": [{"pair": "Mn2–Mn2", "distance_Å": 3.71, "neighbours": 2, "spins": "parallel", "J_meV": 0.65}, {"pair": "Mn2–Mn2", "distance_Å": 3.74, "neighbours": 2, "spins": "parallel", "J_meV": 1.15}, {"pair": "Mn2–Mn2", "distance_Å": 6.23, "neighbours": 1, "spins": "opposed", "J_meV": -0.81}, {"pair": "Mn2–Mn2", "distance_Å": 7.26, "neighbours": 2, "spins": "opposed", "J_meV": 0.26}, {"pair": "Mn1–Mn1", "distance_Å": 3.71, "neighbours": 2, "spins": "parallel", "J_meV": 1.12}, {"pair": "Mn1–Mn1", "distance_Å": 3.74, "neighbours": 2, "spins": "parallel", "J_meV": 0.24}, {"pair": "Mn1–Mn1", "distance_Å": 6.37, "neighbours": 1, "spins": "opposed", "J_meV": -0.82}, {"pair": "Mn1–Mn1", "distance_Å": 7.38, "neighbours": 2, "spins": "opposed", "J_meV": 0.14}, {"pair": "Mn1–Mn2", "distance_Å": 3.75, "neighbours": 2, "spins": "parallel", "J_meV": 0.43}, {"pair": "Mn1–Mn2", "distance_Å": 6.46, "neighbours": 1, "spins": "parallel", "J_meV": -0.39}, {"pair": "Mn1–Mn2", "distance_Å": 6.46, "neighbours": 1, "spins": "parallel", "J_meV": -0.38}, {"pair": "Mn1–Mn2", "distance_Å": 7.36, "neighbours": 2, "spins": "opposed", "J_meV": -0.1}, {"pair": "Mn1–Mn2", "distance_Å": 7.38, "neighbours": 1, "spins": "opposed", "J_meV": -0.06}]}, "structure": {"cell": {"a": 15.952, "b": 3.74, "c": 12.92, "beta": 131.52}, "sites": [["Mn", "4i", 0.2519, 0, 0.1257], ["Mn", "4i", 0.2455, 0, 0.6202], ["Br", "4i", 0.1223, 0, 0.1881], ["Cl", "4i", 0.1329, 0, 0.696], ["Cl", "4i", 0.3669, 0, 0.5535], ["Cl", "4i", 0.3646, 0, 0.0532]], "relaxed_in": "r²SCAN+U+rVV10 (U = 1.7 eV on Mn)", "starting_structure": "a calculated one from the Alexandria database"}, "ground_state": {"method": "r²SCAN+U+rVV10", "program": "dft", "energy_above_hull_meV_per_atom": 4, "magnetic_order": "antiferromagnetic"}, "notes_on_the_results": {"notes": ["They are fitted to E = −Σ J e·e over pairs of unit vectors, so a positive J favours parallel spins. There are 16 couplings, out to 7.4 Å, which take in those of longer bonds. Of the couplings, 3 are too small to tell from none, and taken as none. The fit has no separate term for 4 bonds within that reach, the shortest at 6.46 Å, so their couplings are either missing or taken in by others. The model lacks a coupling between spins two steps apart along a row of neighbours, at 7.5 Å, which no order in a merely doubled cell can show. The fit misses the energies by 0.05 meV per spin, where those energies span 2.8 meV per spin. So large a misfit could hide weak couplings that matter, so the results are rough.", "All of one atom's couplings add up to: Mn1 +3.61, Mn2 +4.25 meV. In such a sum each counts as positive where it favours this order. In the model, parallel spins lie 0.68 meV per spin above this order, with the structure held.", "Cooled in UppASD, the model ends in a spiral or canted state, 0.03 meV per spin below this order. That gain is 1.5% of the cooled state's energy. In that state the Mn1–Mn2 pairs at 3.75 Å that are parallel in this order have a mean cosine of +0.68, and the Mn1–Mn2 pairs at 6.46 Å that are parallel in this order have a mean cosine of +0.31. The gain is under twice what the fit misses its own energies by, so it doesn't show which state is really lower.", "In a classical Monte Carlo (UppASD) the cooled state orders at 8.1 K, against 16 K in mean field. Since that state isn't the collinear order that was calculated, neither of its temperatures is given as a value."]}, "run_times": {"this_property": ["r²SCAN+U+rVV10 single point, 20 runs (24 atoms, spin-polarised): from 8 s to 33 s (both of those: 18 k-points) on 16 vCPUs (Intel Xeon), summing to 5.0 min.", "r²SCAN+U+rVV10 single point, 5 runs (12 atoms, 36 k-points, spin-polarised): 9 to 13 s each on 4 vCPUs (AMD EPYC), summing to 57 s.", "UppASD, classical Heisenberg Monte Carlo temperature scan with the model's ground state (8 spins and 56 couplings per cell, supercells of some thousands of spins): 34 s on 16 vCPUs (AMD EPYC).", "Together these used 93 vCPU-minutes."]}}